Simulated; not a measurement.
{"material": "amorphous Si₀.₉B₀.₁O₁.₉₅ on 4H-SiC", "family": "amorphous insulators on GaN and silicon carbide", "design": {"channel": "4H-SiC", "host": "Si", "guest": "B", "share": 0.1, "nitrogen": 0}, "what": "one cell of amorphous Si₀.₉B₀.₁O₁.₉₅", "formula": "B4O78Si36", "method": "Quenched from the melt with the learned potential PET-MAD, which also gave the vibrations, and relaxed with its cell in r²SCAN (our DFT code). The gap with vibrations is from one snapshot, so its difference from the gap at rest is noisy. A gap is at Γ. It passes over one filled level for every 20 anions, and up to as many empty ones that are spread over fewer than ten atoms. The optical permittivity is from r²SCAN in VASP.", "check_against_measurements": {"summary": "Barriers for holes were compared with 18 photoemission values from three groups, mostly of simple oxides on GaN. A change of insulator within one group's values was 0.63 eV off, against 1.03 eV for predicting no change, but among the metal oxides alone it was hardly better than predicting no change. Barriers for electrons failed the same check (1.6 eV off, no better than no change), and oxynitrides, the interface's own dipole and the other properties are unchecked.", "properties": {"barrier for holes": {"bar": "missed, with an error in a change of 0.63 eV, where 0.5 was allowed and predicting no change gives 1.03", "least_change_taken_as_resolved": "0.65 eV"}}, "failed": {"barrier for electrons": "an error in a change of 1.63 eV, against a bar of 0.50 and 1.60 for predicting no change"}}, "known_limit": "Against 12 measured cases on GaN and SiC, ten of this method's conduction edges were within about 0.8 eV, as often high as low. MgO's was about 3 eV too low, and that of an oxide of Al and Ti 1.5 eV too high. So a change in the barrier for electrons between insulators was no better than predicting none.", "caveats": ["By our own rule, a cell is partly crystallised if its cations' strongest Bragg peak is over half a perfect crystal's. Glassy ones have 0.15 to 0.4 of it, and some lie between.", "The hybrid's gaps of these glasses can miss those of real films by about 2 eV either way. Silica's is 9.9 eV against a measured 8.9 (Afanas'ev and Stesmans, 2000), and MgO's barriers on GaN are 2.3 eV for holes and 0.1 for electrons, against a measured 1.2 and 2.8 (Supardan and colleagues, 2019)."], "quench_ps": 13.8, "partly_crystallised": false, "density_g_cm3": 2.228, "optical_permittivity_zz": 2.149, "gap_ev": {"r2scan": 5.853, "hse06": 7.002, "dielectric_dependent_pbe0": 10.07, "dielectric_dependent_pbe0_with_vibrations": 9.952}, "cations": {"B": {"anions_around": 3.25, "median_bond_angstrom": 1.379}, "Si": {"anions_around": 4.0, "median_bond_angstrom": 1.621}}, "largest_force_left_ev_angstrom": 0.049, "structure_from_learned_potential": {"lattice_angstrom": [[12.002, 0.0, 0.0], [0.0, 12.002, 0.0], [0.0, 0.0, 12.002]], "sites_fractional": [["Si", 0.3839, 0.0105, 0.2612], ["O", 0.1087, 0.925, 0.6334], ["Si", 0.1983, 0.555, 0.2025], ["O", 0.6501, 0.1508, 0.2404], ["O", 0.9567, 0.4123, 0.3149], ["O", 0.7071, 0.7831, 0.6173], ["O", 0.2155, 0.4407, 0.2751], ["Si", 0.7208, 0.4185, 0.0685], ["O", 0.5939, 0.4633, 0.3811], ["B", 0.6597, 0.7903, 0.2061], ["O", 0.6074, 0.5825, 0.562], ["O", 0.4434, 0.128, 0.222], ["O", 0.6956, 0.9758, 0.7321], ["O", 0.9706, 0.6247, 0.9622], ["Si", 0.4805, 0.9981, 0.9561], ["O", 0.0616, 0.2683, 0.792], ["O", 0.0602, 0.2699, 0.1586], ["O", 0.7606, 0.6427, 0.9326], ["O", 0.0474, 0.8286, 0.8109], ["O", 0.8599, 0.6071, 0.3277], ["O", 0.3216, 0.9665, 0.1483], ["O", 0.2438, 0.4, 0.7787], ["O", 0.2056, 0.5208, 0.59], ["O", 0.6377, 0.4658, 0.9733], ["O", 0.6373, 0.3648, 0.5752], ["Si", 0.0913, 0.5688, 0.9588], ["Si", 0.31, 0.3421, 0.276], ["O", 0.0109, 0.0561, 0.7662], ["Si", 0.5335, 0.7716, 0.021], ["Si", 0.0964, 0.5979, 0.5601], ["Si", 0.0958, 0.7433, 0.3483], ["O", 0.4367, 0.3838, 0.2568], ["Si", 0.6425, 0.0896, 0.7822], ["O", 0.5483, 0.0144, 0.0744], ["O", 0.0584, 0.6483, 0.6807], ["O", 0.1874, 0.2923, 0.9722], ["Si", 0.782, 0.1312, 0.2206], ["Si", 0.5921, 0.7388, 0.564], ["O", 0.3993, 0.738, 0.335], ["O", 0.7269, 0.1448, 0.8738], ["O", 0.1649, 0.6525, 0.8803], ["Si", 0.8556, 0.622, 0.0286], ["Si", 0.0907, 0.1581, 0.7223], ["O", 0.4308, 0.7548, 0.1033], ["Si", 0.6638, 0.4677, 0.493], ["O", 0.1442, 0.5387, 0.0787], ["O", 0.3054, 0.2732, 0.3926], ["O", 0.5433, 0.6628, 0.9423], ["Si", 0.6145, 0.231, 0.5569], ["O", 0.4091, 0.5185, 0.6887], ["B", 0.4911, 0.8149, 0.3508], ["O", 0.8101, 0.043, 0.3195], ["O", 0.5658, 0.7737, 0.2633], ["B", 0.2915, 0.0833, 0.6718], ["Si", 0.4287, 0.6788, 0.2161], ["Si", 0.363, 0.2422, 0.5101], ["Si", 0.9842, 0.2868, 0.2706], ["Si", 0.1263, 0.7234, 0.7723], ["Si", 0.1447, 0.3509, 0.8588], ["O", 0.7054, 0.1756, 0.4744], ["O", 0.78, 0.3082, 0.0186], ["Si", 0.2386, 0.8836, 0.6353], ["Si", 0.7901, 0.0722, 0.4507], ["Si", 0.5242, 0.5833, 0.6857], ["O", 0.9072, 0.1074, 0.5039], ["O", 0.0961, 0.0204, 0.4382], ["O", 0.3185, 0.9748, 0.6954], ["O", 0.9696, 0.7871, 0.3231], ["O", 0.6488, 0.4007, 0.1812], ["O", 0.5243, 0.579, 0.2078], ["O", 0.1194, 0.7018, 0.4761], ["O", 0.2782, 0.2672, 0.1698], ["O", 0.5468, 0.8005, 0.4603], ["O", 0.9991, 0.5277, 0.4971], ["O", 0.4674, 0.9306, 0.3268], ["O", 0.8897, 0.8948, 0.6737], ["O", 0.6517, 0.7883, 0.091], ["O", 0.1141, 0.6366, 0.2688], ["Si", 0.549, 0.4569, 0.2535], ["O", 0.7872, 0.1026, 0.0867], ["O", 0.5924, 0.2115, 0.044], ["Si", 0.555, 0.1296, 0.1475], ["Si", 0.6421, 0.5818, 0.9067], ["O", 0.3396, 0.3457, 0.5913], ["O", 0.2842, 0.042, 0.3457], ["O", 0.6182, 0.1738, 0.6792], ["O", 0.1907, 0.0983, 0.0728], ["O", 0.2223, 0.1363, 0.7452], ["O", 0.352, 0.0408, 0.9698], ["O", 0.7955, 0.4695, 0.473], ["O", 0.6158, 0.5507, 0.7767], ["O", 0.8216, 0.5055, 0.0887], ["O", 0.8618, 0.2366, 0.2438], ["O", 0.238, 0.769, 0.707], ["O", 0.318, 0.6057, 0.188], ["O", 0.0813, 0.1843, 0.59], ["Si", 0.0352, 0.1336, 0.4739], ["Si", 0.7218, 0.1886, 0.0008], ["O", 0.0695, 0.4549, 0.8926], ["O", 0.7462, 0.9649, 0.5171], ["O", 0.5284, 0.0652, 0.8488], ["O", 0.1714, 0.8503, 0.3212], ["Si", 0.8675, 0.7251, 0.2613], ["O", 0.2706, 0.8875, 0.5056], ["Si", 0.206, 0.9507, 0.4043], ["Si", 0.7614, 0.9065, 0.6368], ["Si", 0.9063, 0.504, 0.4009], ["B", 0.2866, 0.0349, 0.0641], ["O", 0.4955, 0.2229, 0.4956], ["O", 0.0437, 0.2226, 0.3734], ["O", 0.3209, 0.1295, 0.5721], ["O", 0.5046, 0.7155, 0.6655], ["Si", 0.1747, 0.232, 0.0927], ["O", 0.8807, 0.7075, 0.1286], ["O", 0.5022, 0.8682, 0.9324], ["Si", 0.294, 0.448, 0.663], ["Si", 0.0099, 0.9268, 0.7246], ["O", 0.756, 0.7995, 0.2673]]}, "structure_after_r2scan": {"lattice_angstrom": [[11.995, 0.317, -0.215], [0.317, 12.174, 0.176], [-0.215, 0.176, 11.764]], "sites_fractional": [["Si", 0.3934, 0.9954, 0.2525], ["O", 0.1059, 0.9194, 0.6312], ["Si", 0.1914, 0.554, 0.2004], ["O", 0.646, 0.1502, 0.2486], ["O", 0.9539, 0.4156, 0.3202], ["O", 0.705, 0.7902, 0.63], ["O", 0.2363, 0.4491, 0.2812], ["Si", 0.7164, 0.4242, 0.0761], ["O", 0.5824, 0.4758, 0.3845], ["B", 0.66, 0.7907, 0.1995], ["O", 0.6132, 0.5856, 0.567], ["O", 0.4407, 0.1178, 0.2235], ["O", 0.6882, 0.9775, 0.7426], ["O", 0.9636, 0.6133, 0.9575], ["Si", 0.4692, 0.0162, 0.9529], ["O", 0.0747, 0.2691, 0.7748], ["O", 0.0521, 0.2791, 0.1614], ["O", 0.7532, 0.6434, 0.9329], ["O", 0.0549, 0.8301, 0.8182], ["O", 0.8568, 0.6184, 0.331], ["O", 0.3224, 0.9656, 0.1376], ["O", 0.2564, 0.3947, 0.7824], ["O", 0.2042, 0.5164, 0.5922], ["O", 0.6226, 0.4872, 0.993], ["O", 0.6434, 0.3693, 0.5766], ["Si", 0.0869, 0.5585, 0.9541], ["Si", 0.3174, 0.3374, 0.2787], ["O", 0.0274, 0.057, 0.7686], ["Si", 0.521, 0.7851, 0.0131], ["Si", 0.094, 0.5982, 0.5636], ["Si", 0.0941, 0.738, 0.3425], ["O", 0.447, 0.3631, 0.2604], ["Si", 0.6351, 0.0936, 0.7856], ["O", 0.5491, 0.0258, 0.0678], ["O", 0.0605, 0.6534, 0.6832], ["O", 0.1799, 0.2924, 0.9716], ["Si", 0.7794, 0.1408, 0.2287], ["Si", 0.5962, 0.7401, 0.5699], ["O", 0.4102, 0.7311, 0.3258], ["O", 0.7151, 0.1464, 0.8811], ["O", 0.1636, 0.6454, 0.8897], ["Si", 0.853, 0.6153, 0.0283], ["Si", 0.1068, 0.1527, 0.7199], ["O", 0.4266, 0.7562, 0.0983], ["Si", 0.6636, 0.4737, 0.4941], ["O", 0.136, 0.5187, 0.0795], ["O", 0.3072, 0.2638, 0.3947], ["O", 0.5377, 0.6855, 0.9265], ["Si", 0.6246, 0.239, 0.5563], ["O", 0.4117, 0.517, 0.6802], ["B", 0.5087, 0.7953, 0.3372], ["O", 0.8217, 0.053, 0.3285], ["O", 0.5896, 0.7388, 0.2665], ["B", 0.3059, 0.0747, 0.6738], ["Si", 0.4119, 0.6722, 0.2043], ["Si", 0.3748, 0.2381, 0.5146], ["Si", 0.9741, 0.2916, 0.2728], ["Si", 0.129, 0.7221, 0.7784], ["Si", 0.1492, 0.35, 0.8493], ["O", 0.724, 0.186, 0.4826], ["O", 0.7636, 0.3162, 0.0124], ["Si", 0.2376, 0.8748, 0.6384], ["Si", 0.8001, 0.0739, 0.462], ["Si", 0.522, 0.5836, 0.6832], ["O", 0.9224, 0.0869, 0.5184], ["O", 0.1056, 0.0117, 0.4218], ["O", 0.3192, 0.9629, 0.6925], ["O", 0.9692, 0.7916, 0.3149], ["O", 0.6543, 0.4025, 0.1941], ["O", 0.4938, 0.5618, 0.1931], ["O", 0.1172, 0.6975, 0.4746], ["O", 0.2728, 0.2732, 0.1712], ["O", 0.5546, 0.795, 0.4555], ["O", 0.9949, 0.5314, 0.504], ["O", 0.4913, 0.9095, 0.2949], ["O", 0.8878, 0.9043, 0.6886], ["O", 0.6383, 0.805, 0.084], ["O", 0.1013, 0.6278, 0.2682], ["Si", 0.5434, 0.4509, 0.2549], ["O", 0.7834, 0.1131, 0.094], ["O", 0.5822, 0.2218, 0.0506], ["Si", 0.5509, 0.1319, 0.1506], ["Si", 0.6331, 0.5923, 0.9098], ["O", 0.3462, 0.3409, 0.5932], ["O", 0.3019, 0.0119, 0.348], ["O", 0.6208, 0.1794, 0.6794], ["O", 0.1825, 0.1062, 0.0839], ["O", 0.2396, 0.1306, 0.7476], ["O", 0.3439, 0.0707, 0.9709], ["O", 0.7931, 0.4739, 0.4696], ["O", 0.6109, 0.5474, 0.7828], ["O", 0.8224, 0.5005, 0.0921], ["O", 0.8501, 0.2497, 0.2446], ["O", 0.2411, 0.7631, 0.7175], ["O", 0.2896, 0.6307, 0.174], ["O", 0.1018, 0.1663, 0.5825], ["Si", 0.0422, 0.1182, 0.471], ["Si", 0.7103, 0.1978, 0.0051], ["O", 0.0706, 0.4563, 0.8731], ["O", 0.7434, 0.9731, 0.5251], ["O", 0.5155, 0.0778, 0.8411], ["O", 0.1752, 0.8354, 0.3127], ["Si", 0.8659, 0.7324, 0.2564], ["O", 0.2689, 0.8656, 0.5081], ["Si", 0.2128, 0.9312, 0.3967], ["Si", 0.7576, 0.9109, 0.6483], ["Si", 0.9035, 0.5096, 0.4029], ["B", 0.2806, 0.0474, 0.0632], ["O", 0.5065, 0.2307, 0.4893], ["O", 0.0321, 0.2145, 0.3741], ["O", 0.3498, 0.1241, 0.5811], ["O", 0.5025, 0.7158, 0.6636], ["Si", 0.1661, 0.2389, 0.097], ["O", 0.8777, 0.7014, 0.1249], ["O", 0.4764, 0.887, 0.9306], ["Si", 0.3009, 0.443, 0.6632], ["Si", 0.0139, 0.9304, 0.7288], ["O", 0.7596, 0.8185, 0.2504]]}, "run_times": ["r²SCAN and HSE06 on the channel's crystal in our DFT code (8 atoms): 8 s on 16 vCPUs (Intel Xeon).", "melt, quench and vibrations of the glass with PET-MAD, 6 runs (118 atoms): 2,269 to 2,342 s each on 4 vCPUs (AMD EPYC).", "r²SCAN relaxation of the glass in our DFT code, 6 runs (118 atoms): 123 to 298 s each on 16 vCPUs (AMD EPYC).", "levels of the glass in our DFT code, once with HSE06 and twice with dielectric-dependent PBE0, 6 runs (118 atoms): 240 to 403 s each on 16 vCPUs (AMD EPYC, Intel Xeon).", "melt and quench of the insulator on the channel with PET-MAD, 10 runs (289 atoms): 617 to 1,754 s each on 16 vCPUs (AMD EPYC, Intel Xeon).", "r²SCAN relaxation of the stack in our DFT code, 10 runs (385 atoms): 186 to 475 s each on 16 vCPUs (Intel Xeon)."]}